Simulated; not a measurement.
{"property": "formation energy and charge levels of a defect in a 2D semiconductor or insulator", "host": "monolayer WS₂ (2H)", "formula": "WS2", "defect": "N on a site of S beside a vacancy on a site of S in the same plane of atoms", "symbol": "N_S–v_S", "series": ["Atoms on a site of S, beside a vacancy on a site of S in the same plane of atoms, in monolayer WS₂, with what is put in changing", "Monolayers with N on the site of an anion beside a vacancy on the site of an anion in the same plane of atoms, with the host changing"], "method": "Plane-wave PAW DFT in our DFT code, on a free-standing monolayer that repeats only in its plane, with no symmetry and no vibrations. r²SCAN+rVV10 made 67 rough relaxations in a cell of 48 sites at one k-point, from different sites, remade bonds, random moves and net spins, and from the lowest neutral shapes among 120 relaxations in the learned potential PET-MAD and in another. r²SCAN+rVV10 relaxed the lowest few at each charge in the main cell of 108 sites at Γ, and HSE06, which has no dispersion here, relaxed the lowest few of those, and each charge's shape at the next. r²SCAN+rVV10 also tried HSE06's lowest. rev-vdW-DF2 relaxed only r²SCAN+rVV10's lowest, or failing that HSE06's. Each of these three functionals has its own lattice, which is held. Forces were brought under 0.025 eV/Å. The charges from −2 to +2 were tried. The screened hybrid is a single point on HSE06's structure. It is r²SCAN with a share of exact exchange that follows the sheet's calculated screening, from 7% at short range to 100% at long range. Spin–orbit coupling is only in the values that name it, which are single points with any moment along the normal. Each listed charge's lowest state in the main cell was tested by our DFT code's search for lower electronic states. A charged cell is corrected to a lone defect by our own form of the dielectric-slab correction (after Komsa and others, Phys. Rev. X 4, 031044), with r²SCAN+rVV10's static polarisabilities and the far atoms' potentials.", "lab_check_and_known_error": "This kind missed its lab check for levels, sites and ionisation energies, and passed it for the type of doping. The levels were measured by tunnelling in Mo and W dichalcogenides on substrates, while these sheets are free, and are themselves uncertain by 0.1 to 0.35 eV. With spin–orbit shifts added, HSE06's one-electron levels missed 21 measured depths by 0.30 eV on average (14% of the gap, against a mark of 10%), mostly by being shallower, and ordered 87% of clearly different pairs rightly. Its charge transition levels missed 12 by 0.29 eV (15%), the screened hybrid's by 0.27 (14%), and both ordered only 55% rightly. HSE06 had the measured type of doping in 24 of 26 cases, and the site, shape or spin in 10 of 14, some of them measured on thicker crystals, and two hosts' ionisation energies missed by 3% on average. Before doubtful measurements were set aside those were 25 of 29, 10 of 15 and, for three hosts, 6%. No formation energy was checked against a measurement. In r²SCAN+rVV10, and mostly in Mo and W dichalcogenides, a cell about twice as large moved formation energies and levels by 0.02 eV on average (under 1% of the mean energy or gap), though a shallow carrier's can move by 0.2. In that functional VASP repeated 49 formation energies to 0.02 eV on average (0.7% of their mean size), and 99 levels to under 0.01 eV (0.3% of the gap). In 59 cases from across this kind, a search with three times the starts found an HSE06 state that was over 0.1 eV lower (4% of a typical gap) at 10 of 195 charges, by up to 0.85 eV, though at none in a Mo or W dichalcogenide.", "definitions": "A defect counts as named while its guests stay near their sites and no other atom leaves its own by most of a bond. Other defects of the same atoms, such as swaps, weren't searched in full. Charge transition levels are thermodynamic, between the lowest shapes and spins found at each charge, and include the weakly screened energy of charging a sheet in vacuum. Of the band gaps, only the screened hybrid's and G₀W₀'s have that energy too, so a level just beyond another method's edge (a negative depth) can be inside a free sheet's gap. The screened hybrid's depths can be a few tenths of an eV too large, as its gap is mostly wider than G₀W₀'s and lacks spin–orbit coupling. A substrate or a dielectric would narrow the gap, and make donors and acceptors shallower. A carrier spreads over the cell if its mean weight on the outer half of the atoms is over 60% of that on all. A charge that is only such a carrier isn't counted, and a method that doesn't hold a charge has no value for its levels. A defect that is positive at mid-gap acts as a donor, and one that is negative as an acceptor, while a neutral one may still be a deep trap. There two charges are given where a level lies within 0.1 eV, and a neutral defect's spread carrier counts as given up. The screening length is 2π times the in-plane polarisability. One-electron levels are Kohn–Sham eigenvalues above that method's valence band, aligned by the far atoms with no charge correction. They're among the ten bands on either side of the last filled one, less those that spread over the cell. Without spin or spin–orbit coupling each holds two electrons. HSE06's solid reservoirs have r²SCAN+rVV10's cells, which are scaled to its own minimum unless they hold layers, chains or molecules. In a limit that is rich in one of the host's elements, the monolayer sets the other's, and no further compound is considered. A method in which the monolayer is unstable against its elements has no such limits. Heights count from the bent sheet, and nearest atoms are in Å from the defect's middle, with z along the normal. Moments are Hirshfeld's. A small v is a vacancy.", "notes": ["At the charge +2, r²SCAN+rVV10 didn't hold a further hole at the defect.", "In HSE06 the level to the charge -2 lies well inside the conduction band, and isn't listed."], "host_values": {"lattice_constants_Å": {"HSE06": [3.159], "r²SCAN+rVV10": [3.17], "rev-vdW-DF2": [3.173]}, "bonds_in_HSE06_Å": {"W–S": [2.4]}, "band_gap_eV": {"HSE06": 2.36, "screened hybrid": 2.93, "r²SCAN+rVV10": 1.97, "rev-vdW-DF2": 1.86, "r²SCAN+rVV10 with spin–orbit coupling": 1.71, "G₀W₀ from r²SCAN, on HSE06's structure": 2.7}, "valence_band_from_the_vacuum_eV": {"HSE06": -6.11, "screened hybrid": -6.43, "r²SCAN+rVV10": -5.95, "rev-vdW-DF2": -5.93, "r²SCAN+rVV10 with spin–orbit coupling": -5.72}, "static_screening_length_in_r²SCAN+rVV10_Å": 37.7, "formation_energy_eV_per_formula_unit": {"HSE06": -2.74, "r²SCAN+rVV10": -2.55, "rev-vdW-DF2": -2.49}}, "formation_energy_when_neutral_eV": {"from N₂ gas and α-S": {"HSE06": 5.07, "r²SCAN+rVV10": 4.72, "rev-vdW-DF2": 4.51}, "on the two limits": "They are lower bounds, since a guest's own compounds with the host's elements may form first, which can raise them by several eV.", "W-rich, with N from N₂ gas": {"HSE06": 2.33, "r²SCAN+rVV10": 2.17, "rev-vdW-DF2": 2.02}, "S-rich, with N from N₂ gas": {"HSE06": 5.07, "r²SCAN+rVV10": 4.72, "rev-vdW-DF2": 4.51}}, "energy_to_part_it_into_its_two_neutral_defects_eV": {"HSE06": 0.05, "r²SCAN+rVV10": 0.05, "rev-vdW-DF2": 0.05}, "charge_with_the_Fermi_level_at_mid_gap": {"HSE06": "-1", "screened hybrid": "-1", "r²SCAN+rVV10": "-1", "rev-vdW-DF2": "-1"}, "charges_stable_within_the_gap": {"HSE06": [0, -1], "screened hybrid": [1, 0, -1]}, "charge_transition_levels": [{"transition": "(+1/0)", "from_the_vacuum_eV": {"HSE06": -6.2, "screened hybrid": -6.2, "r²SCAN+rVV10": -6.08, "rev-vdW-DF2": -6.12, "r²SCAN+rVV10 with spin–orbit coupling": -6.04}, "above_the_valence_band_eV": {"HSE06": -0.08, "screened hybrid": 0.23, "r²SCAN+rVV10": -0.13, "rev-vdW-DF2": -0.19, "r²SCAN+rVV10 with spin–orbit coupling": -0.32}, "below_the_conduction_band_eV": {"HSE06": 2.45, "screened hybrid": 2.69, "r²SCAN+rVV10": 2.1, "rev-vdW-DF2": 2.05, "r²SCAN+rVV10 with spin–orbit coupling": 2.03}}, {"transition": "(0/-1)", "from_the_vacuum_eV": {"HSE06": -5.19, "screened hybrid": -5.2, "r²SCAN+rVV10": -5.15, "rev-vdW-DF2": -5.2, "r²SCAN+rVV10 with spin–orbit coupling": -5.13}, "above_the_valence_band_eV": {"HSE06": 0.92, "screened hybrid": 1.24, "r²SCAN+rVV10": 0.8, "rev-vdW-DF2": 0.73, "r²SCAN+rVV10 with spin–orbit coupling": 0.59}, "below_the_conduction_band_eV": {"HSE06": 1.44, "screened hybrid": 1.69, "r²SCAN+rVV10": 1.17, "rev-vdW-DF2": 1.14, "r²SCAN+rVV10 with spin–orbit coupling": 1.12}}], "agreement_of_the_methods": "HSE06, r²SCAN+rVV10 and rev-vdW-DF2 agree on the sign of the formation energy from the elements, and span 0.56 eV, or 11% of the largest. HSE06, screened hybrid, r²SCAN+rVV10 and rev-vdW-DF2 agree on its charge at mid-gap. From the vacuum, the 4 functionals' (+1/0) levels span 0.12 eV, or 5% of HSE06's gap. From the vacuum, the 4 functionals' (0/-1) levels span 0.05 eV, or 2% of HSE06's gap.", "states": [{"charge": 1, "method": "HSE06", "net_spin_μB": 0, "structure": "One N lies 0.65 Å inwards and 0.08 Å sideways from a site of S, with 3 W at 1.98 (×2) and 2.00 Å. A site of S is empty, and around it W–W is 3.01, 3.03 and 3.10 Å, against 3.16 Å in the perfect sheet. The two sites are 3.16 Å apart, in one plane of atoms.", "Bader_charges_e": ["N -1.26"], "one_electron_levels_in_the_gap_eV": {"HSE06": ["0.45: empty, 54% on W, 35% on S, 11% on N", "1.96: empty, 69% on W, 30% on S", "2.02: empty, 66% on W, 30% on S"], "r²SCAN+rVV10 with spin–orbit coupling": ["0.09 (×2): empty", "1.29 (×2): empty", "1.47 (×2): empty"]}, "charge_correction_eV": 0.75, "nearest_atoms": ["N 0.76 -1.34 0.80", "W -0.68 -0.44 -0.19", "W 2.29 -0.52 -0.16", "W 0.82 -3.12 -0.10", "W -2.28 2.22 -0.14", "W 0.75 2.21 -0.16", "S 0.79 -1.40 -1.85", "S 2.24 1.27 1.44", "S -2.22 -1.32 1.44", "S -3.80 1.34 1.48", "S 0.77 3.98 1.46", "S -2.29 3.99 1.47", "S 3.88 -1.38 1.47", "S -0.74 -4.05 1.49", "S 2.37 -4.07 1.48", "S -0.77 1.35 -1.76"]}, {"charge": 0, "method": "HSE06", "net_spin_μB": 1, "structure": "One N lies 0.63 Å inwards and 0.07 Å sideways from a site of S, with 3 W at 1.98 (×2) and 2.02 Å. A site of S is empty, and around it W–W is 3.01 (×2) and 3.11 Å, against 3.16 Å in the perfect sheet. The two sites are 3.16 Å apart, in one plane of atoms.", "largest_moments_μB": ["N 0.24", "W 0.15", "W 0.08", "W 0.06"], "Bader_charges_e": ["N -1.26"], "one_electron_levels_in_the_gap_eV": {"HSE06": ["0.15: up, filled, 57% on W, 37% on S, 7% on N", "2.02: up, empty, 69% on W, 29% on S", "2.08: up, empty, 66% on W, 31% on S", "0.72: down, empty, 50% on W, 34% on S, 16% on N", "2.11: down, empty, 67% on W, 31% on S", "2.18: down, empty, 67% on W, 30% on S"], "r²SCAN+rVV10 with spin–orbit coupling": ["0.23: empty", "1.33: empty", "1.39: empty", "1.51: empty", "1.57: empty"]}, "nearest_atoms": ["N 0.77 -1.34 0.82", "W -0.68 -0.46 -0.21", "W 2.29 -0.51 -0.17", "W 0.81 -3.13 -0.12", "W -2.27 2.22 -0.14", "W 0.74 2.21 -0.16", "S 0.79 -1.41 -1.86", "S 2.24 1.27 1.44", "S -2.22 -1.31 1.44", "S -3.80 1.34 1.48", "S 0.76 3.97 1.47", "S 3.87 -1.38 1.46", "S -2.29 3.99 1.48", "S -0.73 -4.05 1.49", "S 2.35 -4.07 1.48", "S -0.77 1.34 -1.77"]}, {"charge": -1, "method": "HSE06", "net_spin_μB": 0, "structure": "One N lies 0.59 Å inwards and 0.08 Å sideways from a site of S, with 3 W at 1.97, 2.00 and 2.04 Å. A site of S is empty, and around it W–W is 2.98, 3.03 and 3.14 Å, against 3.16 Å in the perfect sheet. The two sites are 3.16 Å apart, in one plane of atoms.", "Bader_charges_e": ["N -1.31"], "one_electron_levels_in_the_gap_eV": {"HSE06": ["0.39: filled, 53% on W, 34% on S, 12% on N", "2.23: empty, 66% on W, 32% on S", "2.26: empty, 69% on W, 29% on S"], "r²SCAN+rVV10 with spin–orbit coupling": ["0.21 (×2): filled", "1.50 (×2): empty", "1.67 (×2): empty"]}, "charge_correction_eV": 0.79, "nearest_atoms": ["N 0.77 -1.34 0.86", "W -0.67 -0.50 -0.20", "W 2.28 -0.51 -0.17", "W 0.80 -3.12 -0.13", "W -2.26 2.21 -0.13", "W 0.72 2.20 -0.15", "S 0.79 -1.42 -1.86", "S 2.24 1.26 1.45", "S -2.22 -1.31 1.43", "S -3.80 1.33 1.48", "S 0.75 3.96 1.47", "S 3.86 -1.37 1.46", "S -2.28 3.98 1.49", "S -0.72 -4.05 1.49", "S 2.34 -4.06 1.48", "S -0.78 1.31 -1.76"]}], "run_times": ["r²SCAN+rVV10 single point in our DFT code (48 atoms): 13 s on 4 vCPUs (AMD EPYC).", "r²SCAN+rVV10 rough relaxations of the search, up to eight in turn, in our DFT code, 14 runs (47 atoms): 19 to 2,001 s each on 4 vCPUs (AMD EPYC, Intel Xeon).", "relaxations with a learned potential, and not DFT (47 atoms): 9 s on one shared H100.", "relaxations with the learned potential PET-MAD, and not DFT (47 atoms): 180 s on 16 vCPUs (AMD EPYC).", "r²SCAN+rVV10 single point in our DFT code, 6 runs (107 to 108 atoms): 25 to 132 s each on 16 vCPUs (AMD EPYC, Intel Xeon).", "r²SCAN+rVV10 relaxation in our DFT code, 5 runs (107 atoms): 68 to 167 s each on 16 vCPUs (AMD EPYC, Intel Xeon).", "HSE06 single point in our DFT code (108 atoms): 15 s on one H200.", "HSE06 relaxation in our DFT code, 3 runs (107 atoms): 206 to 342 s each on 16 vCPUs (Intel Xeon).", "HSE06 relaxation in our DFT code (107 atoms): 38 s on one H100.", "HSE06 search for a lower electronic state in our DFT code, 3 runs (107 atoms): 1,348 to 1,648 s each on 16 vCPUs (Intel Xeon).", "r²SCAN+rVV10 search for a lower electronic state in our DFT code, 4 runs (107 atoms): 230 to 297 s each on 16 vCPUs (AMD EPYC, Intel Xeon).", "screened hybrid single point in our DFT code (108 atoms): 26 s on one H100.", "screened hybrid single point with a search for a lower electronic state in our DFT code, 2 runs (107 atoms): 44 to 111 s each on one H100.", "rev-vdW-DF2 single point in our DFT code (108 atoms): 22 s on 16 vCPUs (AMD EPYC).", "rev-vdW-DF2 relaxation with a search for a lower electronic state in our DFT code, 4 runs (107 atoms): 61 to 198 s each on 16 vCPUs (AMD EPYC, Intel Xeon).", "r²SCAN+rVV10 spin–orbit single point in our DFT code (108 atoms): 12 s on one H200.", "r²SCAN+rVV10 spin–orbit single point with a search for a lower electronic state in our DFT code (107 atoms): 16 s on one H100.", "screened hybrid single point with a search for a lower electronic state in our DFT code, 2 runs (107 atoms): 43 to 93 s each on one H200.", "r²SCAN+rVV10 spin–orbit single point with a search for a lower electronic state in our DFT code, 2 runs (107 atoms): 15 to 30 s each on one H200.", "HSE06 search for a lower electronic state in our DFT code (107 atoms): 45 s on one H100.", "r²SCAN+rVV10 spin–orbit single point with a search for a lower electronic state in our DFT code (107 atoms): 593 s on 32 vCPUs (AMD EPYC)."]}